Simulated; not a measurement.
{"formula": "Ag3Bi3InSe8", "space_group": "R-3m", "property": "electric field gradients and quadrupole couplings", "method": {"name": "r²SCAN+rVV10", "program": "dft", "known_error": "In our tests on 74 crystals, 83 quadrupole couplings of various elements lay typically 10% from the measured ones, and within 25% four times in five, though small ones can be far off."}, "notes": ["The gradients are for atoms at rest. Vzz is the tensor's principal value of largest size. A coupling is the size of eQVzz/h, for the isotope's tabulated quadrupole moment Q (Stone, IAEA, INDC(NDS)-0833, 2021, and for Bi arXiv:2503.19488). A site's number counts its element's sites in the structure's order. The gradients are calculated with harder PAW data than usual, which can change the gradients at elements other than Bi by about a tenth.", "Spin–orbit coupling is left out, which can move the gradients at and beside Bi and In. In our tests it moved some heavy elements' by next to nothing, and Bi's in Bi₂Se₃ by over half."], "caution": "Some of these results are doubtful; see the notes after them.", "values": {"sites": {"Ag": {"Vzz_1e21_V_per_m2": null}, "Bi": {"Vzz_1e21_V_per_m2": 5.37, "asymmetry": 0.64, "Vzz_axis": "towards a neighbouring Se", "isotope": "209Bi", "quadrupole_coupling_size_MHz": 54.8, "highest_NQR_line_MHz": 8.82}, "In": {"Vzz_1e21_V_per_m2": -0.72, "asymmetry": 0.0, "isotope": "115In", "quadrupole_coupling_size_MHz": 13.4, "highest_NQR_line_MHz": 2.24}, "Se1": {"Vzz_1e21_V_per_m2": null}, "Se2": {"Vzz_1e21_V_per_m2": -12.6, "asymmetry": 0.08}}}, "structure": {"cell": {"a": 8.155, "c": 19.517}, "sites": [["Ag", "9d", 0.5, 0, 0.5], ["Bi", "9e", 0.5, 0, 0], ["In", "3a", 0, 0, 0], ["Se", "6c", 0, 0, 0.245], ["Se", "18h", 0.1586, 0.8414, 0.0848]], "relaxed_in": "r²SCAN+rVV10", "starting_structure": "a calculated one from the Alexandria database"}, "ground_state": {"method": "r²SCAN+rVV10", "program": "dft", "energy_above_hull_meV_per_atom": 15, "magnetic_order": "none"}, "notes_on_the_results": {"notes": ["In 10²¹ V/m², Vzz comes out as +1.1 (asymmetry 0.33) at Ag and +0.96 (asymmetry 0.00) at Se1. That isn't given as a value, since it changes much with the k-points.", "At Bi, a coarser mesh of k-points changes the gradient by 14%.", "By Löwdin's projections, Bi's p orbital along the axis of Vzz holds 0.77 electrons, and the two across it 0.79 each on average. These counts move charge from anions to cations, so they compare only between sites with like neighbours, and to about 0.03 electron. In our tests an imbalance of under 0.2 electron followed the gradient poorly.", "At In and Se2, a coarser mesh of k-points may change the gradient by up to a quarter, or by 0.04 × 10²¹ V/m² where it is small.", "The remaining notes are on the crystal's structure and ground state.", "The ground state's Fermi level lies about 0.4 eV below a gap of about 0.5 eV, with 1 hole between them for every 15 atoms."]}, "run_times": {"this_property": ["r²SCAN+rVV10 single point with electric field gradients, 2 runs (15 atoms, 800 eV cutoff): 54 s (8×8×8 k-mesh) and 72 s (6×6×6 k-mesh) on 16 vCPUs (Intel Xeon).", "r²SCAN+rVV10 single point (15 atoms, 6×6×6 k-mesh): 21 s on 16 vCPUs (Intel Xeon).", "Together these used 39 vCPU-minutes."]}}